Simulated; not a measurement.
{"formula": "RuPt8", "space_group": "I4/mmm", "property": "magnetic ground state among collinear orders", "method": {"name": "r²SCAN", "program": "dft", "known_error": "On metals with no moment on V to Ni or in an f shell in our tests, it told rightly whether a magnet has a net moment or is an antiferromagnet in 4 of 7, gave moments to 7 of 18 that have no magnetic order, and made weak magnets' moments several times too large. Its competing phases and elements may have used any of our builds. Put on one zero, their energies agreed within 0.13 meV per atom in nine of ten, but about one magnetic run in fifty ended in another state."}, "notes": ["The moments are spins alone, and a site's is that within a sphere whose radius is about 0.4 of its atom's shortest bond.", "A label such as Pt1 counts that element's sites, in the structure's order.", "The values with spin–orbit coupling rest on a further run, with no atom moved and the spins started along c. All the others leave it out.", "The polarisation is averaged over about 0.1 eV.", "The magnetic orders were compared without spin–orbit coupling, which is strong on Ru, and can change which is lowest.", "r²SCAN can give a metal moments that are too large, or that the real one lacks, and can choose the wrong order."], "caution": "Some of these results are doubtful; see the notes after them.", "structure": {"cell": {"a": 8.353, "c": 3.937}, "sites": [["Ru", "2a", 0, 0, 0], ["Pt", "8h", 0.3364, 0.3364, 0], ["Pt", "8i", 0.3307, 0, 0]], "relaxed_in": "r²SCAN", "starting_structure": "a calculated one, made by putting other elements into a structure from the Materials Project or the Crystallography Open Database and relaxing it with the learned potential PET-OMat"}, "values": {"magnetic_order": "ferromagnetic", "kind_of_order_is_decided_in_this_method": true, "net_moment_μB_per_formula_unit": 5.55, "magnetisation_T": 0.47, "site_moments_μB": {"Ru": 2.15, "Pt1": 0.43, "Pt2": 0.43}, "spin_polarisation_at_fermi_level_percent": 1, "with_spin_orbit": {"sizes_of_spin_moments_μB": {"Ru": 1.88, "Pt": 0.29}, "net_spin_moment_μB_per_formula_unit": 4.1}, "without_it_on_the_same_k_points": {"sizes_of_spin_moments_μB": {"Ru": 2.05, "Pt": 0.38}, "net_spin_moment_μB_per_formula_unit": 4.96}, "list_of_orders": [{"order": "parallel spins", "energy_meV_per_magnetic_atom": 0}, {"order": "spins opposed in none of the Ru–Ru pairs at 3.94 Å and 1/4 at 6.22 Å", "energy_meV_per_magnetic_atom": 46}, {"order": "spins opposed in none of the Ru–Ru pairs at 3.94 Å and half at 6.22 Å", "energy_meV_per_magnetic_atom": 74}, {"order": "spins opposed in none of the Ru–Ru pairs at 3.94 Å and all at 6.22 Å", "energy_meV_per_magnetic_atom": 107}, {"order": "spins opposed in all of the Ru–Ru pairs at 3.94 Å and half at 6.22 Å", "energy_meV_per_magnetic_atom": 136}]}, "ground_state": {"method": "r²SCAN", "program": "dft", "energy_above_hull_meV_per_atom": 0}, "notes_on_the_results": {"notes": ["By their coarse meshes of k-points, the list's energies can be several meV off.", "This is the lowest state found from seven collinear starts. The list's distances and energies, per Ru, are from rougher runs with fewer k-points, on the structure relaxed from parallel spins. With the two compared states relaxed and with the full k-points, the best other state of short period (spins opposed in none of the pairs at 3.94 Å and half at 6.22 Å) lies 70 meV per Ru higher. An order that turns over less often, as with two layers up and two down, or unevenly, as with one spin in four, lies closer to parallel spins, at +46 meV per Ru in the rougher runs, but isn't counted as the best other state. The list leaves out the state without moments, which lies at +305."]}}